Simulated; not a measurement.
{"formula": "Ce2PtGa", "space_group": "Amm2", "property": "orbital make-up of the electronic states", "method": {"name": "r²SCAN, with Löwdin's projections of the states", "program": "our DFT code", "known_error": "In our tests on 61 crystals, our DFT code and VASP agreed within 0.05 eV on a centre and 1 point on a share nine times in ten, but another choice of orbitals often changes a share by 10 to 60% of itself, and typically moves a centre by 0.1 eV, or by 0.3 for an early metal's d and 0.7 for a metal's p."}, "notes": ["Our DFT code projects the states on free atoms' orbitals, made orthogonal by Löwdin's method, and our own script averages over energy, so counts and shares are approximate.", "A shell's centre is the mean energy of the middle 80% of its filled states, over all its element's atoms, and its marks are the means around their 10% and 90% points. Its count includes its share of the bonds, so a formally empty shell has one too.", "Energies are from the Fermi level, and states are counted down to −12 eV, or −17 for Ce 5d, Ga 4s and Ga 4p. A shell may have gaps between its marks, so its centre is a mean and needn't be a level. Weight in a distant band can pull a mark far out, and the centre too.", "Densities of states are of both spins, and are converged to about 5%, except beside narrow peaks and in dips. Those at the Fermi level are averaged over about 0.1 eV, so beside a steep edge they take in its tail.", "The rest of the states lies in shells that aren't named, such as most elements' outer s, or in no orbital, as between the atoms. Most metals' empty p shells aren't projected on, so their neighbours' counts and shares take in part of that weight.", "The d shell of Ce is wide enough to take in part of the neighbours' states, so its weight in the filled states and at the Fermi level can be too high.", "These states are calculated without spin–orbit coupling, which would split Ce 4f and Pt 5d.", "The remaining notes are on the crystal's structure and ground state.", "r²SCAN leaves the 4f electron of trivalent Ce at the Fermi level, which can make an insulator a metal. A partly filled 4f shell has several states in r²SCAN, and a calculation can end in one that is up to 0.1 eV per atom above the lowest.", "r²SCAN can give a metal moments that are too large, or that the real one lacks, and can choose the wrong order."], "structure": {"cell": {"a": 4.361, "b": 4.122, "c": 11.084}, "sites": [["Ce", "2a", 0, 0, 0], ["Ce", "2b", 0.5, 0, 0.2847], ["Pt", "2a", 0, 0, 0.7206], ["Ga", "2b", 0.5, 0, 0.573]], "relaxed_in": "r²SCAN", "starting_structure": "a calculated one from the Open Quantum Materials Database"}, "values": {"filled_shells": {"Ce 5d": {"electrons_per_atom": 2.2, "centre_eV": -2.0, "lower_mark_eV": -5.2, "upper_mark_eV": -0.3}, "Ce 4f": {"electrons_per_atom": 1.1, "centre_eV": -0.34, "lower_mark_eV": -1.7, "upper_mark_eV": -0.1}, "Pt 5d": {"electrons_per_atom": 8.9, "centre_eV": -3.46, "lower_mark_eV": -4.1, "upper_mark_eV": -2.7}, "Ga 4s": {"electrons_per_atom": 1.2, "centre_eV": -6.13, "lower_mark_eV": -7.1, "upper_mark_eV": -2.5}, "Ga 4p": {"electrons_per_atom": 2.1, "centre_eV": -1.68, "lower_mark_eV": -4.1, "upper_mark_eV": -0.2}}, "states_at_the_fermi_level_per_eV_per_atom": 1.14, "mean_states_per_eV_per_atom_in_ranges_from_the_fermi_level": {"−1.5 to 0 eV": 1.06, "−0.3 to 0 eV": 1.78, "0 to 0.3 eV": 1.13, "0 to 1.5 eV": 3.31}, "shares_at_the_fermi_level_percent": {"Ce 4f": 43, "Ce 5d": 30, "Ga 4p": 16, "Pt 5d": 3, "the rest": 7}, "states_at_the_fermi_level_per_eV_per_atom_of_its_element": {"Ce 5d": 0.7, "Ce 4f": 0.99, "Pt 5d": 0.16, "Ga 4s": 0.018, "Ga 4p": 0.72}}, "ground_state": {"method": "r²SCAN", "program": "our DFT code", "energy_above_hull_meV_per_atom": 45, "magnetic_order": "antiferromagnetic"}, "notes_on_the_results": {"notes": ["Within 1.5 eV of the Fermi level the density of states, per eV and atom and averaged over about 0.1 eV, is highest (7.87) at +1.45 eV. Within 1.5 eV of the Fermi level it is lowest (0.35) at the lower end of that range."]}, "run_times": {"this_property": ["Our DFT code, r²SCAN single point with density of states (8 atoms, 288 k-points, 1,440-point k-mesh for the density of states, spin-polarised): 3.9 min on 16 vCPUs (Intel Xeon)."]}}